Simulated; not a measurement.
{"formula": "La3NiAl3Sn2", "space_group": "P-62m", "property": "optical response and colour of a metal", "method": {"name": "r²SCAN", "program": "dft", "known_error": "In our tests on 21 metals, its reflectance near 633 nm missed the measured one by 4 percentage points in the median, but by 19 to 28 in copper, TiN and AuAl₂, and in an earlier test by 38 in VN."}, "notes": ["The spectrum is that of independent particles, without local fields or spin–orbit coupling. The free electrons' damping isn't calculated, but taken as 0.1 eV. The transitions between bands are smeared by 0.1 eV, and their lifetimes, which would smooth peaks and dips, are left out.", "A reflectance is a flat surface's at normal incidence, and the colour is that of its mirror reflection in daylight. They and ε are means over polarisations. The film is free-standing and has that mean ε, and the sunlight is AM1.5G. The sphere is far smaller than the wavelength, and a value for a range is a mean over photon energy. The dip is the lowest clear local minimum from 390 to 750 nm, and its place is only rough.", "r²SCAN misplaces the f levels of La, so the transitions from or to them are unreliable.", "The lowest plasmon is taken as the first energy at which ε₁ rises through zero with an ε₂ under 2, or under 5 if that zero is sharp. The strongest peak of energy loss can lie far higher. Over 8 eV ε₁ often grazes zero, so the plasmon can be many eV wide, and another zero could have counted. Its energy hasn't been tested against measurement."], "values": {"unscreened_plasma_energy_of_free_electrons_eV": 2.82, "least_unscreened_plasma_energy_over_polarisations_eV": 2.54, "polarisation_of_plasmon_and_onset": "across c", "lowest_plasmon_eV": 13.07, "interband_onset_eV": null, "reflectance_percent": {"450 nm": 52, "550 nm": 50, "633 nm": 53, "650 nm": 53}, "permittivity_at_633_nm": {"ε1": 4.0, "ε2": 24}, "dip_in_reflectance": {"wavelength_nm": 530, "reflectance_percent": 49}, "interband_ε2": {"0.5 eV": 21, "0.75 eV": 21, "1 eV": 21, "1.25 eV": 24, "1.5 eV": 28, "2 eV": 23, "3 eV": 19, "5 eV": 7.1}, "colour_CIELAB": {"L*": 77, "a*": 3, "b*": -1, "C*": 4}, "sunlight_absorbed_by_an_opaque_piece_percent": 47, "daylight_through_a_10_nm_film_percent": 23, "width_of_hyperbolic_range_eV": 0.0, "absorption_of_a_small_sphere_in_water_um2_per_um3": {"400 to 700 nm": 12, "700 to 1350 nm": 4.2}, "mean_interband_ε2_from_800_to_2500_nm": 22}, "structure": {"cell": {"a": 7.535, "c": 4.502}, "sites": [["La", "3f", 0.3835, 0, 0], ["Ni", "1a", 0, 0, 0], ["Al", "3g", 0.7891, 0, 0.5], ["Sn", "2d", "1/3", "2/3", 0.5]], "relaxed_in": "r²SCAN", "starting_structure": "a guess, made by putting other elements into a known structure and scaling its cell"}, "ground_state": {"method": "r²SCAN", "program": "dft", "energy_above_hull_meV_per_atom": 122, "magnetic_order": "none"}, "notes_on_the_results": {"notes": ["The free electrons' plasma energy is 2.82 eV (3.0 across c and 2.5 along c). The plasmon is given for light polarised across c, where the crystal conducts best. That polarisation's ε₁ first rises through zero at 0.66 eV, but with an ε₂ of 22 that is too damped to count as a plasmon. The lowest zero that is sharp, or has little loss, is the plasmon at 13.07 eV.", "Up to 8 eV, the mean ε₂ of the transitions between bands has a local peak of 29 at 1.6 eV. For light polarised across c, the ε₂ of the transitions between bands is already over 1 at 0.3 eV, the lowest energy that is looked at, so no onset is given. A clear window, in which it stays under 1 just above the plasmon, is looked for only where the plasmon lies under 5 eV.", "At 633 nm, depending on the polarisation, it reflects 56% across c and 47% along c, a contrast of 9 points.", "The absorption of a small sphere of it in water has no strong, clear peak between 0.5 and 5 eV, but rises to 75 μm² per μm³ by 5 eV. The sphere's plasmon needs ε₁ near −3.5 and a small ε₂.", "From 2.75 eV to 3.14 eV, ε₁ is negative for one polarisation and positive for another, and that is the widest of several such stretches. But to count as hyperbolic it has to be larger in size than ε₂ in both, and no such range is 0.05 eV wide. Within that stretch it comes nearest at 2.98 eV, where ε is −5.3 + 19i across c and 5.5 + 20i along c."]}, "run_times": {"this_property": ["r²SCAN single point with independent-particle optics (9 atoms, 360 k-points, 149 bands, k·p interpolation between the k-points): 93 s on 4 vCPUs (AMD EPYC)."]}}